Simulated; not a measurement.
{"material": "amorphous Fe₆₄Ta₂₀Si₁₆", "nominal_atomic_percent": {"Fe": 64.0, "Si": 16.0, "Ta": 20.0}, "how_its_cells_were_made": "The learned potential PET-OMat-S 1.0 cooled 4 melts of about 100 atoms (starting temperature 2000 to 2400 K) at 23 to 67 K/ps, with its pressure corrected to DFT's, to 45% of their starting temperature, and then to 300 K in a few ps. VASP, in r²SCAN at one k-point, with collinear spin from a ferromagnetic start, then relaxed each glass's atoms and volume at 0 K. So fast a quench leaves more disorder than a real glass has, and the composition may really crystallise or unmix.", "cell": "Number 3 of 4. One cell's values scatter about the glass's.", "atoms_in_the_cell": {"Fe": 64, "Si": 16, "Ta": 20}, "structure": {"method": "A learned potential's quench, relaxed in r²SCAN by VASP.", "cubic_cell_side_angstrom": 10.931, "positions_angstrom": {"Fe": [[10.9, 2.71, 9.87], [3.73, 6.33, 9.54], [1.8, 0.83, 4.84], [2.52, 0.47, 2.31], [4.48, 10.88, 8.51], [0.39, 10.61, 3.25], [2.77, 2.72, 6.22], [0.94, 6.83, 10.46], [3.07, 7.53, 7.2], [8.4, 10.66, 0.36], [3.83, 7.37, 2.61], [1.9, 4.48, 9.68], [6.09, 0.13, 6.55], [8.19, 4.63, 10.58], [5.42, 2.09, 5.08], [4.57, 9.19, 6.34], [6.04, 7.9, 1.81], [9.1, 9.93, 4.26], [8.4, 7.65, 3.42], [9.81, 9.39, 1.94], [1.1, 0.12, 9.29], [9.62, 8.2, 5.89], [0.99, 7.8, 6.2], [1.77, 8.54, 9.04], [0.64, 1.99, 2.84], [8.14, 8.31, 0.81], [1.09, 4.38, 2.84], [3.66, 6.84, 5.04], [8.63, 10.5, 6.82], [7.66, 3.48, 1.83], [3.11, 2.73, 3.64], [8.22, 5.64, 8.18], [9.67, 0.54, 9.12], [0.18, 10.12, 5.62], [9.81, 1.32, 4.97], [2.16, 10.09, 7.17], [7.16, 8.78, 5.54], [1.38, 6.16, 8.06], [6.4, 3.09, 10.55], [7.81, 1.8, 6.47], [9.36, 3.88, 5.8], [6.39, 9.34, 8.09], [8.09, 6.36, 5.76], [3.76, 0.63, 6.3], [10.37, 5.1, 9.3], [4.38, 4.42, 5.26], [5.42, 9.05, 3.99], [7.95, 6.02, 1.6], [1.67, 6.73, 3.33], [5.74, 3.89, 3.37], [0.24, 1.15, 7.11], [7.13, 0.32, 4.47], [6.06, 4.86, 8.92], [7.67, 2.64, 4.16], [10.3, 7.45, 8.43], [10.15, 3.18, 1.21], [4.22, 9.71, 2.05], [2.74, 5.73, 0.87], [8.5, 9.26, 9.38], [4.54, 3.14, 1.46], [10.62, 9.02, 10.45], [10.93, 8.31, 3.81], [10.45, 6.84, 1.67], [10.25, 6.06, 4.25]], "Si": [[4.13, 3.91, 10.08], [8.02, 7.88, 7.6], [8.64, 2.02, 10.88], [4.24, 0.3, 4.02], [4.76, 1.42, 10.47], [9.82, 3.49, 3.45], [10.72, 9.62, 7.91], [3.56, 5.07, 3.09], [7.32, 9.81, 2.48], [9.25, 6.84, 10.42], [4.03, 7.89, 0.36], [0.56, 4.82, 0.58], [4.36, 8.56, 8.92], [8.02, 5.0, 3.81], [0.71, 2.9, 5.0], [10.31, 5.89, 6.68]], "Ta": [[1.69, 5.24, 5.39], [5.94, 9.86, 10.89], [8.93, 1.06, 2.5], [0.14, 0.48, 0.65], [7.12, 0.71, 9.08], [8.43, 3.17, 8.46], [6.73, 4.26, 6.12], [2.58, 9.19, 4.41], [2.68, 1.96, 8.71], [5.66, 6.82, 7.09], [0.62, 3.7, 7.54], [6.55, 7.21, 9.9], [5.92, 6.47, 4.06], [2.19, 2.56, 0.65], [2.97, 10.47, 10.78], [1.58, 8.67, 1.57], [3.57, 4.72, 7.61], [5.85, 1.12, 2.12], [5.31, 2.48, 7.88], [5.45, 5.47, 0.96]]}}, "density": {"method": "The volume that VASP's r²SCAN gave after the learned potential's quench.", "known_error": "Against 31 measured amorphous metals it was 3% high on average, and its root-mean-square error in a change was 9%.", "g_per_cm3": 9.72}}